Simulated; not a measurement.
{"reaction": "Zn(nBu)Cl → ZnHCl + C4H8", "what": "β-Hydride elimination from nBu in butylchlorozinc, in the gas", "ligands": {"nBu": "butyl"}, "about": "Each species is calculated as one uncharged molecule in vacuum, in its lowest form found, whatever its form in a real solid, liquid or vapour. Molecules are chosen to fill series, and some have never been made.", "series": ["β-Hydride elimination from X in ZnClX, in the gas"], "method": {"program": "The DFT code, in Gaussian basis sets, with all electrons and scalar relativity (X2C).", "structures": "Shapes, conformers and spins were searched with the learned potential OrbMol-v2. The lowest few of each spin were then relaxed in PBE0-D3(BJ), which also gave the harmonic vibrations. That used x2c-TZVPPall on C and H, and the energies' basis on other atoms.", "energies": "Single points on those structures, each with a search for lower electronic states, in x2c-TZVPPall (quadruple zeta from K on) with added diffuse functions, and with no counterpoise correction. Open shells are unrestricted, and so is a singlet where that lowers it. Each species has the spin that is lowest in ωB97M-V, which is the main method. ωB97M(2) is a double hybrid.", "CCSD(T)": "On restricted Hartree–Fock orbitals, in x2c-TZVPPall, plus MP2's change on going to x2c-QZVPPall with added diffuse functions. Hf to Hg instead have cc-pwCVTZ-PP and cc-pwCVQZ-PP, with core potentials. The valence is correlated, with any shells just under it, and the rest is frozen. It isn't extrapolated to a complete basis.", "thermal_terms": "An ideal gas at 1 bar, of rigid rotors with PBE0-D3(BJ)'s unscaled harmonic vibrations. The entropy of modes under about 100 cm⁻¹ is damped by Grimme's formula. Only one conformer counts, so entropies and free energies of floppy molecules are rough. All the methods share these terms, and the spin–orbit shift.", "charges_and_bond_orders": "Intrinsic charges and spin populations come from the DFT code's own form of intrinsic atomic orbitals, and bond orders are Wiberg–Mayer indices in similar orbitals.", "spin_orbit_coupling": "Only degenerate radicals' first-order lowering is counted, from their PBE0 orbitals, or for a free atom from the DFT code's built-in PBE atom."}, "check_against_measurements": "This kind of step is unchecked, as the check had no such case. On 16 measured enthalpies of reductive elimination (of H2, CH4, SiH4 or a halogen, mostly from groups 13 and 14), ωB97M-V is off by a mean of 11 kJ/mol (3.7%), and passes the marks that were set beforehand.", "check_of_the_search": "Of 139 random reactions that were searched again, with 2.5 times the effort and other random starts, 0 of 263 species and 2 of 32 saddles came out over 4 kJ/mol lower. The largest fall in a barrier was 41 kJ/mol (13%). The reaction enthalpies moved by a mean of 0.1 kJ/mol (0.04%). That leaves out 1 whose repeat hadn't ended.", "products_less_reactants": {"enthalpy_at_298_K_kJ_per_mol": {"ωB97M-V": 97.9, "PBE0-D3(BJ)": 112.0, "r²SCAN-D4": 104.0, "ωB97M(2)": 104.5, "CCSD(T)": 110.9}, "agreement": "The 5 values agree on its sign. They span 14 kJ/mol, or 14% of ωB97M-V's.", "its_parts_kJ_per_mol": {"ωB97M-V electronic energy": 113.8, "spin–orbit shift": 0.0, "PBE0-D3(BJ) zero-point energy": -17.3, "heating to 298 K": 1.4}, "PBE0-D3(BJ)_entropy_at_298_K_J_per_mol_K": 144, "ωB97M-V_Gibbs_energy_at_1_bar_kJ_per_mol": {"298 K": 55, "500 K": 23, "700 K": -8}, "D3(BJ)_dispersion's_part_of_PBE0's_value_kJ_per_mol": 8.0}, "barrier": {"path": "One step, in the reactant's spin, in which a hydrogen moves from the ligand's β carbon to the centre, through a four-membered ring. No other mechanism was searched, and one may be faster.", "search": "It's the lowest found in 24 tries with the learned potential OrbMol-v2, refined in PBE0-D3(BJ). Only the potential's own saddle, which lies close by, was followed downhill to both sides.", "check_against_measurements": "This reaction counts as unchecked, as the check had too few cases like it. A check on 9 measured activation energies (of β-hydride elimination from alkyls of B, Al and Ga, and of the decay of SiH4, Si2H6 and GeH4) missed its marks, as only 5 gave a saddle in PBE0. With ωB97M-V added for such saddles, 9 of the same cases give one, and ωB97M-V is off by a mean of 10 kJ/mol (6.3%), and most on Si2H6, whose saddle lies under its products. Its changes between like molecules are 83% off, and too few are clear for a verdict.", "from_the_separate_reactants_to_the_saddle_without_tunnelling": {"enthalpy_at_298_K_kJ_per_mol": {"ωB97M-V": 200.4, "PBE0-D3(BJ)": 198.5, "r²SCAN-D4": 187.7, "ωB97M(2)": 202.2, "CCSD(T)": 197.9}, "agreement": "The 5 values agree on its sign. They span 15 kJ/mol, or 7% of ωB97M-V's.", "its_parts_kJ_per_mol": {"ωB97M-V electronic energy": 217.2, "spin–orbit shift": 0.0, "PBE0-D3(BJ) zero-point energy": -15.5, "heating to 298 K": -1.2}, "PBE0-D3(BJ)_entropy_at_298_K_J_per_mol_K": -13, "ωB97M-V_Gibbs_energy_at_1_bar_kJ_per_mol": {"298 K": 204, "500 K": 206, "700 K": 207}, "D3(BJ)_dispersion's_part_of_PBE0's_value_kJ_per_mol": -3.3}, "saddle_in_PBE0-D3(BJ)": {"imaginary_wavenumber_cm⁻¹": 800, "breaking": [{"bond": "C–H", "length_Å": 1.68, "order": 0.41}, {"bond": "Zn–C", "length_Å": 2.053, "order": 0.22}], "forming": [{"bond": "Zn–H", "length_Å": 1.667, "order": 0.15}], "moving_hydrogen's_intrinsic_charge_e": -0.4, "centre's_intrinsic_charge_e": 1.43, "atoms_Å": "Zn 0.000 0.000 0.000; C -0.006 -1.026 -3.151; C -0.284 0.464 -3.120; C -0.733 0.990 -1.787; C -1.747 0.340 -1.022; H 0.790 -1.277 -2.442; H -0.888 -1.615 -2.900; H 0.328 -1.338 -4.141; H -1.096 0.707 -3.818; H 0.599 1.017 -3.447; H -0.670 2.069 -1.688; H 0.816 0.899 -1.143; H -2.147 -0.600 -1.381; H -2.421 0.956 -0.440; Cl 0.732 -0.991 1.705"}}, "rates": {"method": "Transition-state theory for this one path, with no tunnelling or recrossing. It's capped where the step or its reverse would outrun the collisions of hard spheres 5 Å across. It's the forward rate alone, in the high-pressure limit, so a small molecule at a reactor's pressure can be far slower, and a surface far faster. The rates aren't checked against measurements, and an error of 10 kJ/mol changes one 8-fold at 300 °C. The methods share their entropies, whose error can be tenfold too, and isn't in the spread.", "200 °C": {"log10_of_the_rate_per_s": {"ωB97M-V": -9.7, "PBE0-D3(BJ)": -9.5, "r²SCAN-D4": -8.3, "ωB97M(2)": -9.9, "CCSD(T)": -9.4}, "spread_across_methods_in_powers_of_ten": 1.6, "in_ωB97M-V": {"set_by": "the saddle", "ΔH_kJ_per_mol": 201, "log10_of_the_prefactor_of_exp(−ΔH/RT)_per_s": 12.4}}, "300 °C": {"log10_of_the_rate_per_s": {"ωB97M-V": -5.7, "PBE0-D3(BJ)": -5.6, "r²SCAN-D4": -4.6, "ωB97M(2)": -5.9, "CCSD(T)": -5.5}, "spread_across_methods_in_powers_of_ten": 1.3, "in_ωB97M-V": {"set_by": "the saddle", "ΔH_kJ_per_mol": 201, "log10_of_the_prefactor_of_exp(−ΔH/RT)_per_s": 12.6}}, "400 °C": {"log10_of_the_rate_per_s": {"ωB97M-V": -2.9, "PBE0-D3(BJ)": -2.8, "r²SCAN-D4": -1.9, "ωB97M(2)": -3.1, "CCSD(T)": -2.7}, "spread_across_methods_in_powers_of_ten": 1.1, "in_ωB97M-V": {"set_by": "the saddle", "ΔH_kJ_per_mol": 201, "log10_of_the_prefactor_of_exp(−ΔH/RT)_per_s": 12.7}}}, "species": [{"species": "Zn(nBu)Cl", "name": "butylchlorozinc", "formula": "C4H9ClZn", "spin": "singlet", "starts_relaxed": {"by the learned potential": 32, "by DFT, until clearly higher": 3}, "in_PBE0-D3(BJ)": {"bonds_to_the_centre": [{"ligand": "nBu", "count": 1, "distances_Å": {"Zn–C": 1.927}, "bond_order": 0.65, "relaxed_force_constant_N_per_m": 225, "ligand's_intrinsic_charge_e": -0.48}, {"ligand": "Cl", "count": 1, "distances_Å": {"Zn–Cl": 2.096}, "bond_order": 0.41, "relaxed_force_constant_N_per_m": 238, "ligand's_intrinsic_charge_e": -0.73}], "angles_degrees": {"C–Zn–Cl": [180]}, "centre's_charge_e": {"intrinsic": 1.2, "Bader": 0.91}, "dipole_moment_D": 2.92, "highest_filled_level_eV": -7.94, "orbital_gap_eV": 7.32, "zero_point_energy_kJ_per_mol": 322.9, "entropy_at_298_K_J_per_mol_K": 393, "strongest_harmonic_infrared_bands_[cm⁻¹,km/mol]": [[395, 37], [3017, 59], [3044, 44], [3067, 37], [3114, 40]], "atoms_Å": "Zn 0.000 0.000 0.000; C -0.327 1.511 -4.436; C -0.033 1.428 -2.949; C -1.275 1.562 -2.084; C -0.982 1.550 -0.588; H -1.026 0.729 -4.742; H -0.777 2.473 -4.692; H 0.580 1.399 -5.032; H 0.686 2.205 -2.668; H 0.459 0.470 -2.729; H -1.974 0.758 -2.338; H -1.787 2.495 -2.349; H -1.906 1.604 -0.005; H -0.390 2.428 -0.310; Cl 1.060 -1.690 0.644"}}, {"species": "ZnHCl", "name": "chlorohydridozinc", "formula": "HClZn", "spin": "singlet", "starts_relaxed": {"by the learned potential": 8, "by DFT, until clearly higher": 3}, "in_PBE0-D3(BJ)": {"bonds_to_the_centre": [{"ligand": "H", "count": 1, "distances_Å": {"Zn–H": 1.502}, "bond_order": 0.66, "relaxed_force_constant_N_per_m": 242, "ligand's_intrinsic_charge_e": -0.43}, {"ligand": "Cl", "count": 1, "distances_Å": {"Zn–Cl": 2.084}, "bond_order": 0.4, "relaxed_force_constant_N_per_m": 253, "ligand's_intrinsic_charge_e": -0.72}], "angles_degrees": {"Cl–Zn–H": [180]}, "centre's_charge_e": {"intrinsic": 1.16, "Bader": 0.89}, "dipole_moment_D": 1.76, "highest_filled_level_eV": -8.93, "orbital_gap_eV": 8.27, "zero_point_energy_kJ_per_mol": 20.2, "entropy_at_298_K_J_per_mol_K": 244, "strongest_harmonic_infrared_bands_[cm⁻¹,km/mol]": [[431, 35], [457, 128], [2034, 70]], "atoms_Å": "Zn 0.000 0.000 0.000; H 1.409 -0.118 0.508; Cl -1.954 0.163 -0.706"}}, {"species": "C4H8", "name": "1-butene", "formula": "C4H8", "smiles": "C=CCC", "spin": "singlet"}], "run_times": ["search over shapes, conformers and spins, with the learned potential OrbMol-v2, 3 runs (3 to 15 atoms): 12 to 42 s each on 4 vCPUs (AMD EPYC, Intel Xeon).", "PBE0-D3(BJ) relaxations and vibrations, in the DFT code (15 atoms): 160 s on 8 vCPUs (AMD EPYC).", "single points in four functionals, with PBE0's charges and bond orders, in the DFT code, 2 runs (15 atoms): 97 to 100 s each on 8 vCPUs (AMD EPYC).", "PBE0-D3(BJ) relaxations and vibrations, in the DFT code, 2 runs (3 to 12 atoms): 38 to 54 s each on 4 vCPUs (AMD EPYC).", "single points in four functionals, with PBE0's charges and bond orders, in the DFT code, 2 runs (3 to 12 atoms): 26 to 33 s each on 4 vCPUs (AMD EPYC).", "CCSD(T) in a triple-zeta basis, and MP2 in a quadruple-zeta one, in the DFT code, 2 runs (15 atoms): 206 to 258 s each on 16 vCPUs (AMD EPYC).", "CCSD(T) in a triple-zeta basis, and MP2 in a quadruple-zeta one, in the DFT code (3 atoms): 8 s on 4 vCPUs (AMD EPYC).", "CCSD(T) in a triple-zeta basis, and MP2 in a quadruple-zeta one, in the DFT code (12 atoms): 26 s on 8 vCPUs (AMD EPYC).", "search for the saddle point, with the learned potential OrbMol-v2 (15 atoms): 240 s on 4 vCPUs (AMD EPYC).", "PBE0-D3(BJ) saddle search and vibrations, in the DFT code (15 atoms): 112 s on 8 vCPUs (AMD EPYC)."]}